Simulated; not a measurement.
{"formula": "Y6Ga2Bi", "space_group": "Immm", "property": "magnetic ground state among collinear orders", "method": {"name": "r²SCAN", "program": "dft", "known_error": "On metals with no moment on V to Ni or in an f shell in our tests, it told rightly whether a magnet has a net moment or is an antiferromagnet in 4 of 7, gave moments to 7 of 18 that have no magnetic order, and made weak magnets' moments several times too large. Its competing phases and elements may have used any of our builds. Put on one zero, their energies agreed within 0.13 meV per atom in nine of ten, but about one magnetic run in fifty ended in another state."}, "notes": ["The moments are spins alone, and a site's is that within a sphere whose radius is about 0.4 of its atom's shortest bond.", "A label such as Y1 counts that element's sites, in the structure's order.", "The values with spin–orbit coupling rest on a further run, with no atom moved and the spins started along c. All the others leave it out.", "r²SCAN can give a metal moments that are too large, or that the real one lacks, and can choose the wrong order."], "caution": "Some of these results are doubtful; see the notes after them.", "values": {"magnetic_order": "antiferromagnetic", "kind_of_order_is_decided_in_this_method": true, "net_moment_μB_per_formula_unit": 0.0, "site_moments_μB": {"Y1": [0.2, -0.2], "Y2": [0.23, -0.23], "Y3": [0.2, -0.2], "Bi2": [0.09, -0.09]}, "with_spin_orbit": {"sizes_of_spin_moments_μB": {"Y": 0.21}}, "without_it_on_the_same_k_points": {"sizes_of_spin_moments_μB": {"Y": 0.21}}, "list_of_orders": [{"order": "the ground state's order (spins opposed in all of the Y1–Y2 pairs at 3.51 Å and none of the Y3–Y3 pairs at 3.64 Å)", "energy_meV_per_magnetic_atom": -7.4}, {"order": "spins opposed in half of the Y1–Y2 pairs at 3.51 Å and none of the Y3–Y3 pairs at 3.64 Å (0.2 μB on only 2/3 of the Y)", "energy_meV_per_magnetic_atom": -1.7}, {"order": "parallel spins (0.2 μB on only 1/3 of the Y)", "energy_meV_per_magnetic_atom": 0}]}, "structure": {"cell": {"a": 9.785, "b": 9.552, "c": 10.798}, "sites": [["Y", "8l", 0, 0.1968, 0.176], ["Y", "8m", 0.2978, 0, 0.237], ["Y", "8n", 0.3137, 0.2843, 0], ["Ga", "4e", 0.1395, 0, 0], ["Ga", "4i", 0, 0, 0.3815], ["Bi", "2b", 0, 0.5, 0.5], ["Bi", "2d", 0.5, 0, 0.5]], "relaxed_in": "r²SCAN", "starting_structure": "a calculated one from the Alexandria database"}, "ground_state": {"method": "r²SCAN", "program": "dft", "energy_above_hull_meV_per_atom": 63}, "notes_on_the_results": {"notes": ["By their coarse meshes of k-points, the list's energies can be several meV off.", "Spins are opposed in all of the Y1–Y2 pairs at 3.53 Å and in none at 3.63 Å.", "This is the lowest state found from 18 collinear starts. The list's distances and energies, per Y, are from rougher runs with fewer k-points, on the structure relaxed from parallel spins. With the two compared states relaxed and with the full k-points, this state lies 8.8 meV per Y below parallel spins. The list leaves out further states, from +6.3 up."]}}